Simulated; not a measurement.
{"formula": "Sc6GeSe3S2", "space_group": "C2/m", "property": "band gap", "method": {"name": "HSE06, without phonons or spin–orbit coupling", "program": "dft", "known_error": "In our tests HSE06 closed several narrow gaps, of up to 0.3 eV, and an optical one of 0.75 eV. A zero can also be false where the real crystal has a lower symmetry."}, "notes": ["The calculation keeps the crystal's symmetry, so it could miss a gap that needs orbitals or charges to order, or atoms to pair."], "values": {"band_gap_eV": 0.0}, "structure": {"cell": {"a": 6.576, "b": 11.388, "c": 6.66, "beta": 109.2}, "sites": [["Sc", "4i", 0.2585, 0, 0.7714], ["Sc", "8j", 0.2434, 0.1671, 0.229], ["Ge", "2a", 0, 0, 0], ["Se", "2d", 0, 0.5, 0.5], ["Se", "4h", 0, 0.1668, 0.5], ["S", "4g", 0, 0.3333, 0]], "relaxed_in": "r²SCAN", "starting_structure": "a calculated one from the Alexandria database"}, "ground_state": {"method": "r²SCAN", "program": "dft", "energy_above_hull_meV_per_atom": 19, "band_gap_eV": 0.0, "magnetic_order": "none"}, "run_times": {"this_property": ["HSE06 single point with band energies (12 atoms, 4×4×4 k-mesh, bands at 6 k-points): 33 s on 16 vCPUs (AMD EPYC)."]}}